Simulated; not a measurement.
{"formula": "Ba2Ag3In", "space_group": "Cm", "property": "Bader charges", "method": {"name": "r²SCAN, with Bader's analysis of the density", "program": "our DFT code", "known_error": "In our tests on over 100 crystals, our DFT code's and VASP's mean charges of an element differed by 0.01 e in the median, and by about 0.3 e at most, in perchlorates, where our DFT code's match a calculation with all the electrons."}, "notes": ["Sites are numbered by element in the order of the structure's list, and are given only where an element's atoms differ by 0.05 e or more.", "A Bader charge is not an oxidation state: in a salt it's usually smaller, and in an alloy it also counts how the atoms share the space.", "Our own script averages the atoms' charges, and gives any maximum of the density on a bond between two like atoms of a non-metal or metalloid to those atoms.", "Electrons between the atoms, as in an electride, count as an atom's unless the density has a maximum there."], "structure": {"cell": {"a": 11.461, "b": 5.07, "c": 8.25, "beta": 132.95}, "sites": [["Ba", "2a", 0, 0, 0], ["Ba", "2a", 0.1049, 0, 0.6018], ["Ag", "2a", 0.388, 0, 0.1962], ["Ag", "2a", 0.3904, 0, 0.5775], ["Ag", "2a", 0.7109, 0, 0.0289], ["In", "2a", 0.723, 0, 0.4015]], "relaxed_in": "r²SCAN", "starting_structure": "a calculated one from the Alexandria database"}, "values": {"mean_charges_e": {"Ba": 1.19, "Ag": -0.66, "In": -0.41}, "charges_of_unlike_sites_e": {"Ag1": -0.62, "Ag2": -0.7, "Ag3": -0.66}, "mean_basin_volumes_Å3": {"Ba": 29.1, "Ag": 28.9, "In": 30.5}}, "ground_state": {"method": "r²SCAN", "program": "our DFT code", "energy_above_hull_meV_per_atom": 52, "magnetic_order": "none"}, "run_times": {"this_property": ["Our DFT code, r²SCAN single point with Bader charges (6 atoms, 500 k-points): 53 s on 4 vCPUs (AMD EPYC)."]}}